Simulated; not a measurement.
{"formula": "RbPuCl6", "space_group": "P-31c", "property": "relaxed structure and formation energy", "method": {"name": "r²SCAN+rVV10", "program": "dft", "known_error": "On compounds of Pa to Cm in our tests, with or without rVV10, it missed over 50 measured formation enthalpies by 0.07 to 0.08 eV per atom and 147 volumes by 2.2% on average."}, "notes": ["A learned potential took the relaxation's first steps, and DFT finished it. No distortion of lower symmetry was looked for, except any that an order of spins or orbitals brings, so the crystal may be unstable against one.", "The values with spin–orbit coupling rest on a further run, with no atom moved and the spins started along c. All the others leave it out. With Pa to Cm we haven't tested the coupling's effect on the formation energy against measurement, and it can differ much between functionals and between programs.", "The hull is built from a list of measured and predicted phases of these elements, in the same method. Most of those were relaxed by a learned potential and then loosely by DFT, which in a few left the potential's cell as it was.", "In our tests the cohesive energies of Th to Cm missed by up to 1 eV per atom.", "The density takes Pu's mass number as 244.", "The formation energy is relative to bcc Rb, distorted δ-Pu (not its usual form, antiferromagnetic in r²SCAN+rVV10, unlike the real metal) and Cl₂ molecules.", "Our list of phases has no other structure of this formula, so none was compared.", "A partly filled 5f shell has several states in r²SCAN, and a calculation can end in one that is up to 0.1 eV per atom above the lowest, with another gap and another ranking of the magnetic orders.", "The moments on plutonium are the spins alone, without the orbital moment, which opposes the spin and is usually as large or larger. The real moments on plutonium, and their order, may be quite different, or they may vanish.", "Plutonium has no stable isotope, so this crystal is radioactive.", "Its gap is called direct or indirect in the zone of the magnetic cell, which is twice as large as the crystal's primitive cell and folds its bands. r²SCAN puts the filled 5f levels of plutonium too high and the empty ones too low, so the real gap may be much wider than r²SCAN's, as it was by 1.5 to 2 eV in our tests of three dioxides.", "r²SCAN+rVV10 can choose the wrong magnetic order, or give one to a crystal that really has none."], "structure": {"cell": {"a": 6.833, "c": 12.62}, "sites": [["Rb", "2c", "1/3", "2/3", 0.25], ["Pu", "2b", 0, 0, 0], ["Cl", "12i", 0.0806, 0.3332, 0.6139]], "relaxed_in": "r²SCAN+rVV10", "before_relaxation": {"source": "a calculated one from the Alexandria database", "space_group": "P-31c", "cell": {"a": 7.151, "c": 13.223}, "sites": [["Rb", "2c", "1/3", "2/3", 0.25], ["Pu", "2b", 0, 0, 0], ["Cl", "12i", 0.0615, 0.3145, 0.61]]}}, "values": {"formation_energy_eV_per_atom": -1.928, "energy_above_hull_meV_per_atom": 60, "cohesive_energy_eV_per_atom": 3.48, "band_gap_eV": 1.25, "gap_is_direct": true, "least_direct_gap_eV": 1.25, "density_g_per_cm3": 3.53, "volume_Å3_per_atom": 31.89, "magnetic_order": "antiferromagnetic", "kind_of_order_is_decided_in_this_method": true, "net_moment_μB_per_formula_unit": 0.0, "formation_energy_with_spin_orbit_eV_per_atom": -1.965, "band_gap_with_spin_orbit_eV": 1.26, "dimensions_of_bonding": 3, "is_polar": false, "nearest_neighbours_Å": {"Pu–Cl": 2.51, "Rb–Cl": 3.31}, "neighbours": {"Rb": "6 Cl at 3.31 Å [RbCl₆ octahedron, angles 84 to 95°]", "Pu": "6 Cl at 2.51 Å [PuCl₆ octahedron]", "Cl": "1 Pu at 2.51 Å and 1 Rb at 3.31 Å"}, "lowest_mixture_of_other_formulas": [{"formula": "Rb2PuCl6", "space_group": "P-3m1", "share_of_atoms": 0.562, "formation_energy_eV_per_atom": -2.295, "structure_is_by_analogy": true}, {"formula": "PuCl4", "space_group": "C2/c", "share_of_atoms": 0.312, "formation_energy_eV_per_atom": -2.151, "structure_is_by_analogy": true}, {"formula": "Cl2", "space_group": "Cmce", "share_of_atoms": 0.125, "formation_energy_eV_per_atom": -0.207, "structure_is_from": "the Materials Project"}], "energy_above_that_mixture_meV_per_atom": 60}, "notes_on_the_results": {"notes": ["The Rb₂PuCl₆ in the mixture lies 2 meV per atom below a measured form, which is in space group P6_3mc (COD 1530442)."]}, "run_times": {"relaxation_and_ground_state": ["The learned potential PET-OMat, first guess at the structure, which DFT may not use (16 atoms): 10 s on 4 vCPUs (AMD EPYC).", "r²SCAN+rVV10 single point, 4 runs (16 atoms, spin-polarised): from 58 s (18 k-points, light settings) to 2.8 min (32 k-points) on 4 vCPUs (Intel Xeon), summing to 6.1 min.", "r²SCAN+rVV10 single point, 7 runs (spin-polarised): from 28 s (32 atoms, 9 k-points, light settings) to 2.5 min (32 atoms, 54 k-points) on 16 vCPUs, summing to 8.2 min.", "r²SCAN+rVV10 single point (64 atoms, 8 k-points, spin-polarised, light settings): 11 min on 32 vCPUs (Intel Xeon).", "r²SCAN+rVV10 relaxation (16 atoms, 32 k-points, spin-polarised, 9 steps): 5.2 min on 16 vCPUs (Intel Xeon).", "r²SCAN+rVV10 single point with band energies, 3 runs (32 atoms, spin-polarised): from 2.4 min (54 k-points, bands at 38 k-points) to 3.5 min (54 k-points, bands at 57 k-points) on 16 vCPUs, summing to 8.5 min.", "r²SCAN+rVV10+SOC single point with band energies (32 atoms, 12 k-points, bands at 12 k-points): 17 min on 16 vCPUs (Intel Xeon).", "Together these used 17 vCPU-hours."]}}